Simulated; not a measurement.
{"formula": "HfZr4N", "space_group": "C2/c", "property": "electric field gradients and quadrupole couplings", "method": {"name": "r²SCAN", "program": "dft", "known_error": "In our tests on 74 crystals, 83 quadrupole couplings of various elements lay typically 10% from the measured ones, and within 25% four times in five, though small ones can be far off."}, "notes": ["The gradients are for atoms at rest. Vzz is the tensor's principal value of largest size. A coupling is the size of eQVzz/h, for the isotope's tabulated quadrupole moment Q (Stone, IAEA, INDC(NDS)-0833, 2021). A site's number counts its element's sites in the structure's order.", "Spin–orbit coupling is left out, which can move the gradients at and beside Hf. In our tests it moved some heavy elements' by next to nothing, and Bi's in Bi₂Se₃ by over half."], "caution": "Some of these results are doubtful; see the notes after them.", "structure": {"cell": {"a": 14.256, "b": 5.655, "c": 6.122, "beta": 104.21}, "sites": [["Hf", "4e", 0, 0.0834, 0.25], ["Zr", "8f", 0.1019, 0.4111, 0.952], ["Zr", "8f", 0.2033, 0.0747, 0.6575], ["N", "4c", 0.25, 0.25, 0]], "relaxed_in": "r²SCAN", "starting_structure": "a calculated one from the Alexandria database"}, "values": {"sites": {"Hf": {"Vzz_1e21_V_per_m2": 9.98, "asymmetry": 0.06, "isotope": "177Hf", "quadrupole_coupling_size_MHz": 813, "highest_NQR_line_MHz": 174}, "Zr1": {"Vzz_1e21_V_per_m2": -8.85, "asymmetry": 0.36, "isotope": "91Zr", "quadrupole_coupling_size_MHz": 37.7, "highest_NQR_line_MHz": 11.0}, "Zr2": {"Vzz_1e21_V_per_m2": -11.5, "asymmetry": 0.54, "isotope": "91Zr", "quadrupole_coupling_size_MHz": 49.0, "highest_NQR_line_MHz": 14.0}, "N": {"Vzz_1e21_V_per_m2": -0.37, "asymmetry": 0.57, "Vzz_axis": "at 40° to its shortest bond (to Zr)", "isotope": "14N", "quadrupole_coupling_size_MHz": 0.181, "highest_NQR_line_MHz": 0.161}}}, "ground_state": {"method": "r²SCAN", "program": "dft", "energy_above_hull_meV_per_atom": 34, "magnetic_order": "none"}, "notes_on_the_results": {"notes": ["By Löwdin's projections, N's p orbital along the axis of Vzz holds 1.41 electrons, and the two across it 1.40 each on average. These counts move charge from anions to cations, so they compare only between sites with like neighbours, and to about 0.03 electron. In our tests an imbalance of under 0.2 electron followed the gradient poorly.", "At Hf, Zr1 and Zr2, a coarser mesh of k-points may change the gradient by up to a quarter, or by 0.04 × 10²¹ V/m² where it is small."]}, "run_times": {"this_property": ["r²SCAN single point with electric field gradients, 2 runs (12 atoms): 9 s (405 k-points) and 27 s (880 k-points) on 16 vCPUs (AMD EPYC).", "r²SCAN single point (12 atoms, 405 k-points): 17 s on 16 vCPUs (AMD EPYC).", "Together these used 14 vCPU-minutes."]}}